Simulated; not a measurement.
{"formula": "Ca2La3", "space_group": "R-3m", "property": "electron–phonon coupling and superconductivity", "method": {"name": "An attempt at harmonic phonons and their coupling to the electrons by linear response in r²SCAN, without spin–orbit coupling", "program": "dft", "known_error": "In our tests, several metals that have been made had an imaginary phonon in PBEsol, and of the 48 that didn't, three had one in r²SCAN."}, "notes": ["The run wasn't on the structure given, but on the one to which it relaxes again in r²SCAN without moments.", "The remaining notes are on the crystal's structure and ground state.", "r²SCAN can give a metal moments that are too large, or that the real one lacks, and can choose the wrong order."], "caution": "The crystal's structure or ground state is in some doubt; see the notes after the results.", "structure": {"cell": {"a": 3.822, "c": 47.728}, "sites": [["Ca", "6c", 0, 0, 0.2015], ["La", "3a", 0, 0, 0], ["La", "6c", 0, 0, 0.3975]], "relaxed_in": "r²SCAN", "starting_structure": "a calculated one from the Alexandria database"}, "values": {"electron_phonon_coupling_lambda": null, "superconducting_temperature_K": null}, "ground_state": {"method": "r²SCAN", "program": "dft", "energy_above_hull_meV_per_atom": 19, "magnetic_order": "ferromagnetic", "kind_of_order_is_decided_in_this_method": false}, "notes_on_the_results": {"notes": ["No value is given. The ground state has moments, which a run in PBEsol didn't keep, and this calculation is of the crystal without them.", "In r²SCAN it has an imaginary harmonic phonon, of 2.3i meV at q = (0, 0.5, 1) in the reciprocal axes of the cell that is given. The crystal may distort, or be held by its atoms' own motion, or the functional may be wrong. A mode this small can also come from too few k-points. In that phonon, La has 98% of the atoms' mean square displacement. That displacement is 100% in the plane of a and b. Of the mean square motion between La and its nearest neighbours (La and Ca), 18% is along the bonds and the rest across them.", "The remaining notes are on the crystal's structure and ground state.", "The magnetic order is undecided, since the lowest states are too close to rank with confidence.", "The magnetic order is in doubt, since the runs that ranked the orders may have filled the orbitals differently."]}, "run_times": {"this_property": ["r²SCAN single point (5 atoms, 49 k-points): 3 s on 4 vCPUs (AMD EPYC).", "r²SCAN relaxation (5 atoms, 200 k-points, 5 steps): 8 s on 4 vCPUs (AMD EPYC).", "r²SCAN relaxation (5 atoms, 578 k-points, 3 steps): 16 s on 16 vCPUs (Intel Xeon).", "r²SCAN DFPT electron–phonon coupling with its ground state, Boltzmann resistivity and Eliashberg equations, completed despite an imaginary phonon (5 atoms, 128 k-points, 16-point q-mesh, 3,456-point fine k- and q-mesh): 8.4 min on 16 vCPUs (AMD EPYC).", "Together these used 2.3 vCPU-hours."]}}